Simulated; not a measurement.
{"formula": "Na4InIr3S8", "space_group": "R-3m", "property": "relaxed structure and formation energy", "method": {"name": "r²SCAN", "program": "dft", "known_error": "On compounds other than oxides and halides in our tests, it missed measured formation enthalpies by 0.06 eV per atom and volumes by 1.6% on average. Its competing phases and elements may have used any of our builds. Put on one zero, their energies agreed within 0.13 meV per atom in nine of ten, but about one magnetic run in fifty ended in another state."}, "notes": ["A learned potential took the relaxation's first steps, and DFT finished it. No distortion of lower symmetry was looked for, except any that an order of spins or orbitals brings, so the crystal may be unstable against one.", "The values with spin–orbit coupling rest on a further run, with no atom moved. All the others leave it out.", "The hull is built from a list of measured and predicted phases of these elements, in the same method. Most of those were relaxed by a learned potential and then loosely by DFT, which in a few left the potential's cell as it was.", "In our tests the cohesive energies of 22 transition metals missed by 0.4 eV per atom on average, and a compound carries its elements' errors in proportion.", "A label such as Na1 counts that element's sites, in the structure's order.", "Our list of phases has no other structure of this formula, so none was compared.", "The gap in r²SCAN is typically 20 to 30% too narrow, by our tests."], "caution": "Some of these results are doubtful; see the notes after them.", "structure": {"cell": {"a": 7.369, "c": 18.944}, "sites": [["Na", "3a", 0, 0, 0], ["Na", "9e", 0.5, 0, 0], ["In", "3b", 0, 0, 0.5], ["Ir", "9d", 0.5, 0, 0.5], ["S", "6c", 0, 0, 0.2278], ["S", "18h", 0.1556, 0.8444, 0.1002]], "relaxed_in": "r²SCAN", "before_relaxation": {"source": "a calculated one from the Alexandria database", "space_group": "R-3m", "cell": {"a": 7.44, "c": 19.041}, "sites": [["Na", "3a", 0, 0, 0], ["Na", "9e", 0.5, 0, 0], ["In", "3b", 0, 0, 0.5], ["Ir", "9d", 0.5, 0, 0.5], ["S", "6c", 0, 0, 0.2268], ["S", "18h", 0.1548, 0.8452, 0.101]]}}, "values": {"formation_energy_eV_per_atom": -0.897, "energy_above_hull_meV_per_atom": 28, "cohesive_energy_eV_per_atom": 4.13, "band_gap_eV": 1.4, "density_g_per_cm3": 5.82, "volume_Å3_per_atom": 18.56, "magnetic_order": "none", "formation_energy_with_spin_orbit_eV_per_atom": -0.899, "band_gap_with_spin_orbit_eV": 1.4, "dimensions_of_bonding": 3, "is_polar": false, "nearest_neighbours_Å": {"Ir–S": 2.41, "In–S": 2.59, "Na–S": 2.75}, "neighbours": {"Na1": "6 S at 2.75 Å [NaS₆ octahedron, angles 78 to 102°]", "Na2": "6 S (4 at 2.91 and 2 at 2.92 Å) [NaS₆ octahedron, angles 79 to 101°]", "In": "6 S at 2.59 Å [InS₆ octahedron, angles 82 to 98°]", "Ir": "6 S (4 at 2.41 and 2 at 2.42 Å) [IrS₆ octahedron, angles 81 to 99°]", "S1": "3 Ir at 2.42 Å and 3 Na at 2.92 Å", "S2": "2 Ir at 2.41 Å, 1 In at 2.59 Å and 3 Na (1 at 2.75 and 2 at 2.91 Å)"}, "shortest_distances_of_other_pairs_Å": {"Na–Na": 3.68, "In–Ir": 3.68, "Ir–Ir": 3.68, "Na–In": 3.81, "Na–Ir": 3.81}, "lowest_mixture_of_other_formulas": [{"formula": "NaIrS2", "space_group": "P-3m1", "share_of_atoms": 0.75, "formation_energy_eV_per_atom": -0.864, "structure_is_from": "OQMD"}, {"formula": "NaInS2", "space_group": "R-3m", "share_of_atoms": 0.25, "formation_energy_eV_per_atom": -1.107, "structure_is_from": "the Materials Project"}], "energy_above_that_mixture_meV_per_atom": 28}, "notes_on_the_results": {"notes": ["Through its 6 S, Na1 shares edges with 6 Na and 6 Ir, and corners with 6 In. Through its 6 S, Na2 shares edges with 6 Na, 2 In and 4 Ir, and corners with 6 Ir. Through its 6 S, In shares edges with 6 Na and 6 Ir, and corners with 6 Na. Through its 6 S, Ir shares edges with 6 Na, 2 In and 4 Ir, and corners with 6 Na.", "The formation energy is relative to bcc Na, tetragonal In, fcc Ir and orthorhombic S₈.", "No moments survive from a start with parallel spins.", "Whether the band gap is direct is left open, since the calculated cell is nearly 4 copies of a smaller one, whose bands it folds together."]}, "run_times": {"relaxation_and_ground_state": ["The learned potential PET-MAD, first guess at the structure, which DFT may not use (16 atoms): 15 s on 4 vCPUs (AMD EPYC).", "r²SCAN single point, 3 runs (16 atoms): from 8 s (3×3×3 k-mesh) to 15 s (3×3×3 k-mesh, spin-polarised) on 4 vCPUs, summing to 34 s.", "r²SCAN relaxation (16 atoms, 3×3×3 k-mesh, 4 steps): 9 s on 4 vCPUs (AMD EPYC).", "r²SCAN single point with band energies, 2 runs (16 atoms, 3×3×3 k-mesh): 4 s (bands at 5 k-points) and 20 s (bands at 33 k-points) on 4 vCPUs.", "r²SCAN+SOC single point with band energies (16 atoms, 3×3×3 k-mesh, bands at 9 k-points): 8 s on 16 vCPUs (Intel Xeon).", "Together these used 7.6 vCPU-minutes."]}}